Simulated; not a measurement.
{"material": "amorphous SiO₂/largely crystalline HfO₂ with an oxide layer of 50% Nd and 50% U, at 3.6×10¹⁴ cations/cm²", "family": "thinner and thicker dipole layers between amorphous silica and largely crystalline hafnia", "design": {"dopant": "U", "codopant": "Nd", "share": 50, "cations": 4}, "added_cations_1e14_per_cm2": {"Nd": 1.81, "U": 1.81}, "method": "Learned potentials made this structure. NEP89 quenched the two films, and PET-MAD relaxed them, and then, with every mass set to 25 u, melted the middle of the stack at 5000 K, held it at 3200 K for 4.5 ps, cooled it to 1400 K in 9 ps and then to 100 K, and relaxed it. r²SCAN in our DFT code at 500 eV (PAW, Γ point, dipole correction) then relaxed it for up to 12 steps, towards 0.12 eV/Å. Atoms tagged 0 stayed where the potentials put them, and those tagged 2 moved as one body. The undoped stacks' and crystalline oxides' values were calculated beforehand in our DFT code, with the same PAW files. A threshold shift is the vacuum step of a blank, which is the same stack with a layer of HfO₂, less this stack's. The learned potential is poor for open 4f shells, so it melted La in place of Nd, and only the DFT relaxation tells the two apart. There Nd is trivalent, with its 4f electrons held in the core, so their levels are left out of the gap. The blank's layer has as many cations as this one. What HSE06 adds to the blank is taken from a blank with eight. No cell was tested for whether bonds still join the silica to the hafnia.", "check_against_measurements": "At this dose the method failed its check. With La, Al and Y, mean shifts from the blank were 0.165 V off, where predicting no shift gives 0.166, though the three came out in the measured order. From the stack with no layer, which wasn't the check's zero, they were 0.05 V off. The measured values were interpolated or scaled from other doses, and the other elements and quantities are unchecked at this one. No measured shift was compared for Nd. No measured shift was compared for U.", "limits": "There is no silicon channel, gate metal or fixed charge, and the layer was put at the interface by hand. The potentials have no explicit long-range electrostatics. PET-MAD's energies favour large dipoles more than r²SCAN's do, so it probably exaggerates differences between layers. The slab's free faces can set its gap. The melt's height is fixed by an assumed volume for each oxide, which the added thickness mostly repeats.", "note": "This is one small glass. Its step scatters from glass to glass by 0.6 to 1.2 V, depending on the layer, so only the mean of many is a prediction. A state's shares are as our DFT code divides it among the atoms, and another division would give other shares.", "caution": "Some of these results are doubtful; see the notes after them.", "zero_of_the_shifts": "The blank only adds HfO₂ to HfO₂, which should shift nothing, yet its vacuum step lies 0.21 ± 0.05 V from that of the stack with no layer, for an unknown cause. So the zero of these shifts is unsure by about that much, and those from the blank were mostly more negative than the measured ones.", "threshold_shift_of_all_cells_V": {"mean": -0.228, "standard_error": 0.063, "cells": 125, "mean_from_the_stack_with_no_layer": -0.016}, "r2SCAN": {"vacuum_step_hafnia_less_silica_eV": -1.649, "slab_gap_eV": 1.796, "highest_filled_state_shares": {"Si": 0.0, "O": 0.92, "Hf": 0.05, "U": 0.02, "Nd": 0.0}, "lowest_empty_state_shares": {"Si": 0.0, "O": 0.1, "Hf": 0.01, "U": 0.89, "Nd": 0.0}, "threshold_shift_V": 0.311, "largest_force_left_eV_per_angstrom": 0.113, "dopants": {"Nd": {"effective_coordination_number": 5.94, "oxygen_bond_angstrom": 2.414, "share_of_its_oxygens_on_Si": 0.15, "share_of_its_oxygens_on_Hf": 0.69}, "U": {"effective_coordination_number": 3.99, "oxygen_bond_angstrom": 1.978, "share_of_its_oxygens_on_Si": 0.27, "share_of_its_oxygens_on_Hf": 0.55}}, "Si_O_Si_bridges": 45, "oxygens_on_one_Si": 6, "O_O_bonds": 0}, "structure_from_the_learned_potentials": {"cell_angstrom": [10.5, 10.5, 28.0], "elements": "Si O O O O Si Si O O O Si O Si O O Si Si O Si Si O O O O O O O Si O O Si O O O O O O O Si O Si Si O O Si O Si O O O O Si O O O O Si O O O Si O O Si O O Si O O Si Si Si O O O O Hf O O Hf Hf O O O O O Hf O O O O O Hf O O O Hf O O O O O O Hf O O Hf Hf Hf O O O O O Hf O O Hf Hf Hf O O Hf O O Hf O O O O Hf Hf O O Hf O Hf O Hf Hf O Hf Hf O O O O O O U U Nd O O O Nd O", "tags": "1111101001001000110101010100110100111100100110101001001000011110010110111121112112111211121211222122111121221212211111122222212121221122221222221111111111111", "positions_angstrom": [[7.522, 3.436, 11.946], [6.459, 9.707, 12.461], [1.886, 8.631, 11.262], [8.721, 0.06, 14.021], [8.512, 4.531, 12.628], [1.683, 9.349, 5.756], [9.579, 6.026, 9.342], [3.358, 4.165, 8.352], [4.925, 0.256, 5.513], [9.584, 6.268, 10.952], [9.61, 0.079, 5.94], [5.833, 0.377, 7.98], [3.573, 1.253, 11.185], [0.012, 7.313, 8.632], [5.95, 8.423, 5.184], [5.747, 9.278, 8.25], [8.918, 3.073, 9.477], [3.344, 4.014, 11.845], [7.364, 8.308, 6.028], [4.477, 3.462, 12.907], [2.105, 6.207, 7.599], [3.14, 9.555, 13.54], [8.967, 1.576, 5.762], [0.039, 1.939, 13.14], [4.511, 8.769, 7.305], [5.975, 8.863, 9.797], [7.072, 8.589, 7.611], [4.584, 9.181, 5.71], [9.846, 2.121, 10.426], [2.093, 0.796, 11.624], [1.116, 0.447, 8.061], [4.261, 1.84, 12.576], [8.209, 4.13, 6.452], [3.106, 8.949, 5.033], [7.911, 7.973, 13.754], [2.462, 6.406, 12.243], [7.64, 3.621, 10.334], [4.472, 10.47, 10.895], [8.014, 2.541, 6.684], [8.266, 6.064, 8.352], [7.512, 9.514, 13.78], [0.682, 6.831, 7.227], [0.907, 7.991, 6.149], [10.178, 10.36, 11.615], [5.44, 9.253, 11.271], [1.533, 2.036, 8.046], [9.634, 1.417, 11.91], [8.243, 2.182, 8.256], [1.674, 4.993, 10.085], [2.145, 10.183, 7.068], [6.48, 2.259, 6.276], [1.182, 10.089, 11.041], [10.131, 0.107, 7.498], [10.202, 5.732, 6.571], [6.008, 3.711, 12.41], [7.892, 6.78, 5.859], [8.597, 5.654, 6.803], [3.987, 2.076, 7.086], [8.492, 9.428, 5.62], [0.642, 4.508, 12.326], [2.037, 4.918, 11.667], [3.409, 6.735, 9.763], [9.844, 4.38, 9.116], [5.31, 1.259, 6.717], [0.48, 10.253, 5.062], [3.528, 2.053, 9.776], [3.064, 2.584, 8.284], [1.231, 10.243, 9.46], [4.502, 8.013, 11.75], [2.675, 5.5, 8.919], [3.075, 7.504, 11.183], [9.812, 5.468, 12.401], [1.658, 5.087, 17.177], [1.889, 10.299, 17.485], [1.916, 9.223, 21.154], [7.26, 7.613, 16.339], [7.012, 9.316, 17.178], [8.078, 1.915, 12.236], [8.914, 9.223, 21.152], [3.604, 9.139, 17.772], [9.022, 1.332, 18.837], [3.666, 8.897, 22.966], [3.678, 0.042, 19.338], [3.478, 7.682, 19.108], [0.105, 0.018, 19.312], [1.912, 1.25, 20.952], [8.551, 6.699, 15.179], [0.115, 5.24, 19.303], [3.603, 5.238, 19.319], [5.415, 3.971, 21.152], [3.693, 1.509, 15.422], [8.916, 3.975, 21.156], [5.194, 6.489, 18.871], [5.17, 0.09, 17.174], [3.665, 1.204, 22.906], [0.164, 6.456, 22.917], [3.667, 10.336, 21.436], [3.868, 8.752, 15.765], [7.165, 6.455, 22.912], [1.916, 3.975, 21.151], [0.309, 7.733, 19.059], [8.607, 8.586, 18.302], [6.508, 9.888, 15.068], [0.141, 9.109, 17.595], [0.168, 3.645, 22.965], [9.576, 2.929, 15.616], [5.415, 7.75, 22.542], [0.164, 10.338, 21.437], [0.017, 3.888, 17.572], [7.164, 3.645, 22.967], [5.337, 5.458, 17.196], [0.164, 8.898, 22.965], [8.913, 1.251, 20.955], [3.523, 2.463, 18.572], [1.89, 6.419, 18.735], [0.242, 2.571, 19.119], [1.27, 2.371, 16.83], [7.153, 4.463, 17.17], [9.034, 6.697, 18.874], [8.914, 7.751, 22.543], [8.916, 6.502, 20.958], [3.666, 6.455, 22.914], [5.414, 2.499, 22.542], [5.413, 1.25, 20.956], [0.165, 1.205, 22.908], [1.859, 1.38, 18.739], [7.163, 8.896, 22.966], [9.306, 0.314, 17.032], [5.413, 6.498, 20.958], [5.931, 2.844, 17.478], [8.915, 2.5, 22.541], [1.914, 7.752, 22.546], [7.174, 5.618, 19.156], [1.932, 7.826, 17.124], [0.166, 5.09, 21.443], [5.416, 9.221, 21.15], [3.666, 5.088, 21.441], [7.166, 1.204, 22.913], [5.27, 1.405, 18.708], [7.166, 5.087, 21.44], [1.914, 6.502, 20.961], [1.915, 2.5, 22.538], [7.166, 10.338, 21.439], [3.665, 3.646, 22.966], [10.102, 7.973, 15.96], [8.542, 3.117, 18.048], [4.159, 3.992, 14.353], [7.493, 4.989, 15.339], [9.142, 5.576, 17.188], [4.35, 10.438, 14.678], [10.299, 1.271, 15.144], [1.596, 7.817, 14.763], [7.162, 0.419, 19.091], [0.838, 10.22, 14.966], [5.642, 8.361, 18.24], [3.659, 3.797, 16.596], [10.102, 6.389, 13.697]]}, "structure_after_r2SCAN": {"cell_angstrom": [10.5, 10.5, 28.0], "elements": "Si O O O O Si Si O O O Si O Si O O Si Si O Si Si O O O O O O O Si O O Si O O O O O O O Si O Si Si O O Si O Si O O O O Si O O O O Si O O O Si O O Si O O Si O O Si Si Si O O O O Hf O O Hf Hf O O O O O Hf O O O O O Hf O O O Hf O O O O O O Hf O O Hf Hf Hf O O O O O Hf O O Hf Hf Hf O O Hf O O Hf O O O O Hf Hf O O Hf O Hf O Hf Hf O Hf Hf O O O O O O U U Nd O O O Nd O", "tags": "1111101001001000110101010100110100111100100110101001001000011110010110111121112112111211121211222122111121221212211111122222212121221122221222221111111111111", "positions_angstrom": [[7.339, 3.347, 11.866], [6.144, 9.688, 12.387], [1.652, 8.576, 11.258], [8.27, -0.159, 13.921], [8.331, 4.431, 12.585], [1.683, 9.349, 5.756], [9.571, 6.017, 9.322], [3.358, 4.165, 8.352], [4.925, 0.256, 5.513], [9.498, 6.219, 10.932], [9.61, 0.079, 5.94], [5.833, 0.377, 7.98], [3.392, 1.179, 11.128], [0.012, 7.313, 8.632], [5.95, 8.423, 5.184], [5.747, 9.278, 8.25], [8.866, 3.092, 9.468], [3.199, 3.968, 11.944], [7.364, 8.308, 6.028], [4.337, 3.284, 12.92], [2.105, 6.207, 7.599], [2.665, 9.645, 13.44], [8.967, 1.576, 5.762], [-0.252, 1.77, 13.167], [4.511, 8.769, 7.305], [5.845, 8.8, 9.789], [7.072, 8.589, 7.611], [4.584, 9.181, 5.71], [9.778, 2.145, 10.433], [1.872, 0.829, 11.546], [1.116, 0.447, 8.061], [4.117, 1.686, 12.509], [8.209, 4.13, 6.452], [3.106, 8.949, 5.033], [7.45, 7.728, 13.583], [2.218, 6.356, 12.246], [7.548, 3.623, 10.276], [4.146, 10.322, 10.746], [8.014, 2.541, 6.684], [8.266, 6.064, 8.352], [7.082, 9.276, 13.687], [0.682, 6.831, 7.227], [0.907, 7.991, 6.149], [9.984, 10.301, 11.5], [5.175, 9.184, 11.203], [1.533, 2.036, 8.046], [9.451, 1.349, 11.827], [8.243, 2.182, 8.256], [1.642, 4.944, 10.053], [2.145, 10.183, 7.068], [6.48, 2.259, 6.276], [1.017, 10.062, 10.998], [10.131, 0.107, 7.498], [10.202, 5.732, 6.571], [5.828, 3.599, 12.335], [7.892, 6.78, 5.859], [8.597, 5.654, 6.803], [3.987, 2.076, 7.086], [8.492, 9.428, 5.62], [0.485, 4.399, 12.263], [1.899, 4.84, 11.65], [3.308, 6.744, 9.805], [9.821, 4.37, 9.106], [5.31, 1.259, 6.717], [0.48, 10.253, 5.062], [3.487, 2.067, 9.784], [3.064, 2.584, 8.284], [1.196, 10.184, 9.428], [4.264, 7.983, 11.809], [2.675, 5.5, 8.919], [2.855, 7.469, 11.21], [9.644, 5.338, 12.327], [1.003, 4.627, 16.998], [1.21, 9.867, 17.336], [1.202, 8.774, 20.932], [6.669, 7.176, 16.16], [6.389, 8.88, 17.013], [7.882, 1.815, 12.102], [8.2, 8.774, 20.93], [2.914, 8.696, 17.555], [8.311, 0.954, 18.632], [2.952, 8.448, 22.744], [3.021, -0.391, 19.109], [2.791, 7.262, 18.917], [-0.605, -0.384, 19.117], [1.198, 0.802, 20.73], [7.979, 6.342, 14.973], [-0.591, 4.821, 19.09], [2.924, 4.804, 19.078], [4.701, 3.522, 20.93], [2.894, 1.224, 15.332], [8.202, 3.526, 20.934], [4.507, 6.075, 18.651], [4.473, -0.256, 16.897], [2.951, 0.755, 22.685], [-0.55, 6.007, 22.695], [2.953, 9.887, 21.214], [3.222, 8.448, 15.512], [6.451, 6.006, 22.69], [1.202, 3.526, 20.929], [-0.37, 7.298, 18.837], [7.931, 8.193, 18.156], [6.073, 9.556, 14.991], [-0.54, 8.712, 17.43], [-0.546, 3.196, 22.744], [8.94, 2.613, 15.485], [4.701, 7.302, 22.32], [-0.55, 9.889, 21.215], [-0.679, 3.497, 17.376], [6.45, 3.196, 22.746], [4.649, 5.07, 16.964], [-0.55, 8.45, 22.744], [8.199, 0.802, 20.734], [2.816, 2.039, 18.39], [1.209, 5.994, 18.52], [-0.468, 2.158, 18.913], [0.567, 1.92, 16.663], [6.467, 4.085, 16.898], [8.342, 6.275, 18.663], [8.2, 7.302, 22.321], [8.202, 6.053, 20.736], [2.952, 6.006, 22.692], [4.7, 2.05, 22.32], [4.699, 0.801, 20.734], [-0.549, 0.756, 22.687], [1.156, 0.953, 18.567], [6.449, 8.447, 22.745], [8.65, -0.055, 16.846], [4.699, 6.049, 20.737], [5.208, 2.464, 17.292], [8.201, 2.051, 22.32], [1.2, 7.303, 22.324], [6.479, 5.212, 18.912], [1.305, 7.401, 16.9], [-0.549, 4.641, 21.221], [4.702, 8.772, 20.928], [2.952, 4.64, 21.219], [6.452, 0.755, 22.691], [4.568, 1.013, 18.515], [6.452, 4.638, 21.218], [1.2, 6.053, 20.739], [1.201, 2.051, 22.316], [6.452, 9.889, 21.217], [2.951, 3.197, 22.744], [9.436, 7.641, 15.815], [7.818, 2.731, 17.851], [4.046, 3.592, 14.428], [6.895, 4.633, 15.093], [8.491, 5.182, 16.964], [3.872, 10.257, 14.697], [9.752, 0.96, 15.064], [0.988, 7.674, 14.595], [6.447, -0.002, 18.847], [0.277, 9.875, 14.862], [4.931, 7.955, 17.981], [3.02, 3.409, 16.493], [9.808, 6.234, 13.652]]}, "notes_on_the_results": {"known_limit": "Where our DFT code holds a lanthanide's 4f shell in the core, it uses pslibrary's PAW files with an added f projector. That projector was set by agreement with VASP, so a repeat in VASP isn't wholly independent. "}, "run_times": ["melt and quench of 2 cells with the learned potential PET-MAD, 64 runs (157 atoms): 1,991 to 5,179 s each on 4 vCPUs (AMD EPYC, Intel Xeon).", "r²SCAN relaxation in our DFT code, 126 runs (157 atoms): 367 to 2,082 s each on 16 vCPUs (AMD EPYC, Intel Xeon).", "HSE06 single point in our DFT code, 4 runs (157 atoms): 545 to 947 s each on 16 vCPUs (AMD EPYC)."]}